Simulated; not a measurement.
{"material": "amorphous SiO₂/largely crystalline HfO₂ with an oxide layer of 75% Ta and 25% B", "family": "dipole layers between amorphous silica and largely crystalline hafnia", "design": {"dopant": "Ta", "codopant": "B", "share": 25}, "added_cations_1e14_per_cm2": {"B": 1.81, "Ta": 5.44}, "method": "Learned potentials made this structure. NEP89 quenched the two films, and PET-MAD relaxed them, and then, with every mass set to 25 u, melted the middle of the stack at 5000 K, held it at 3200 K for 4.5 ps, cooled it to 1400 K in 9 ps and then to 100 K, and relaxed it. r²SCAN at 500 eV (PAW, Γ point, dipole correction) then relaxed it for up to 12 steps, towards 0.12 eV/Å. Atoms tagged 0 stayed where the potentials put them, and those tagged 2 moved as one body. The undoped stacks' and crystalline oxides' values were calculated beforehand in the DFT code, with the same PAW files. A threshold shift is the vacuum step of a blank, which is the same stack with a layer of HfO₂, less this stack's.", "check_against_measurements": "This method missed its check: for six elements, differences between mean shifts were 0.32 V off, where 0.25 was allowed and predicting no change gives 0.44. That supports a large change's direction, and not its size. The other quantities are unchecked.", "limits": "There is no silicon channel, gate metal or fixed charge, and the layer was put at the interface by hand. The potentials have no explicit long-range electrostatics. PET-MAD's energies favour large dipoles more than r²SCAN's do, so it probably exaggerates differences between layers. The slab's free faces can set its gap. The melt's height is fixed by an assumed volume for each oxide, which the added thickness mostly repeats.", "note": "This is one small glass. Its step scatters from glass to glass by 0.6 to 1.2 V, depending on the layer, so only the mean of many is a prediction. A state's shares are as the DFT code divides it among the atoms, and another division would give other shares.", "zero_of_the_shifts": "The blank only adds HfO₂ to HfO₂, which should shift nothing, yet its vacuum step lies 0.26 ± 0.05 V from that of the stack with no layer, for an unknown cause. So the zero of these shifts is unsure by about that much, and those from the blank were mostly more negative than the measured ones. This layer's mean shift is negative from the blank and positive from the stack with no layer, so the calculation doesn't show which way it moves a threshold.", "threshold_shift_of_all_cells_V": {"mean": -0.189, "standard_error": 0.071, "cells": 127, "mean_from_the_stack_with_no_layer": 0.075}, "r2SCAN": {"vacuum_step_hafnia_less_silica_eV": -1.272, "slab_gap_eV": 4.362, "highest_filled_state_shares": {"O": 0.96, "Si": 0.01, "Hf": 0.01, "Ta": 0.01, "B": 0.01}, "lowest_empty_state_shares": {"O": 0.35, "Si": 0.0, "Hf": 0.07, "Ta": 0.57, "B": 0.0}, "threshold_shift_V": 0.006, "largest_force_left_eV_per_angstrom": 0.069, "dopants": {"B": {"effective_coordination_number": 3.0, "oxygen_bond_angstrom": 1.372, "share_of_its_oxygens_on_Si": 0.33, "share_of_its_oxygens_on_Hf": 0.17}, "Ta": {"effective_coordination_number": 4.87, "oxygen_bond_angstrom": 1.937, "share_of_its_oxygens_on_Si": 0.36, "share_of_its_oxygens_on_Hf": 0.32}}, "Si_O_Si_bridges": 42, "oxygens_on_one_Si": 12, "O_O_bonds": 0}, "structure_from_the_learned_potentials": {"cell_angstrom": [10.5, 10.5, 29.0], "elements": "O O Si O O O O O O Si Si O Si Si Si O O O Si O O O Si O O O Si Si O O Si O O O Si O Si O O Si O O O O O Si O Si O Si Si O O Si Si Si O O O O O Si O O O O Si Si O O O O Hf O O Hf Hf O O Hf O O O Hf O O O O O O O O O Hf O O O Hf Hf O O Hf O Hf O O Hf O Hf O Hf O O O Hf O Hf Hf O O O O O Hf Hf O Hf Hf Hf Hf O O O O O O Hf O O O O Hf O O O O Ta O B O O O B O O O O Ta O O O Ta Ta O O Ta O O O Ta", "tags": "01111011100000101111101111100001011011100010001001100011011011101101010121122121111122211211222211222111122221212111122222112112111111221122222211111111111111111111111111", "positions_angstrom": [[4.499, 5.243, 7.833], [1.82, 2.714, 9.696], [5.474, 4.31, 12.052], [3.879, 7.863, 18.278], [2.646, 8.828, 11.685], [5.368, 9.921, 7.662], [6.902, 4.863, 12.618], [9.283, 0.154, 9.975], [9.566, 4.538, 12.255], [0.792, 3.009, 8.483], [7.914, 2.068, 6.209], [8.447, 5.785, 8.342], [2.76, 0.124, 5.468], [0.438, 2.083, 5.698], [7.777, 6.81, 9.37], [2.792, 8.955, 5.055], [9.192, 1.319, 14.662], [8.535, 8.241, 9.244], [8.033, 5.71, 16.296], [8.084, 6.21, 10.814], [10.21, 8.512, 11.392], [0.823, 3.657, 5.314], [3.751, 8.465, 10.565], [5.962, 1.036, 9.669], [7.749, 9.052, 11.538], [7.885, 2.151, 10.966], [1.457, 2.377, 11.261], [3.788, 9.513, 7.856], [1.086, 4.467, 7.764], [6.609, 2.054, 5.204], [2.963, 7.455, 5.886], [3.668, 6.989, 9.88], [4.731, 3.863, 5.578], [5.472, 2.751, 11.682], [4.823, 5.974, 9.321], [4.02, 1.155, 5.05], [0.579, 4.728, 12.887], [0.488, 4.13, 14.395], [5.21, 8.625, 11.229], [8.201, 5.135, 6.885], [9.337, 1.757, 5.456], [6.716, 5.608, 6.316], [10.421, 1.931, 11.525], [8.079, 3.522, 6.913], [2.84, 0.066, 7.088], [6.01, 0.874, 8.078], [6.181, 6.849, 9.087], [5.057, 2.26, 5.736], [9.622, 5.495, 6.115], [9.321, 1.744, 10.364], [6.388, 1.563, 11.141], [3.342, 8.028, 7.363], [1.396, 0.926, 5.008], [5.08, 5.308, 6.303], [2.392, 10.19, 12.544], [8.315, 5.574, 12.257], [7.493, 1.018, 7.399], [9.268, 9.323, 14.001], [1.647, 3.775, 12.084], [1.676, 6.366, 5.903], [5.055, 5.01, 10.632], [6.317, 9.285, 12.199], [9.802, 2.767, 9.184], [4.261, 6.503, 5.505], [3.495, 9.582, 9.429], [0.922, 6.308, 12.946], [0.707, 5.04, 6.252], [8.986, 9.154, 10.52], [0.707, 1.94, 7.28], [1.01, 1.592, 15.366], [5.08, 1.998, 7.349], [6.205, 0.396, 12.234], [9.1, 4.752, 22.453], [2.005, 7.559, 19.917], [5.521, 3.914, 16.382], [3.849, 2.166, 23.558], [7.349, 2.166, 23.56], [5.492, 2.331, 20.064], [5.598, 6.115, 23.933], [2.124, 9.022, 18.387], [2.216, 10.259, 20.313], [5.59, 7.561, 20.118], [7.228, 10.464, 18.413], [8.875, 9.237, 18.568], [0.345, 8.889, 22.177], [9.101, 3.31, 23.982], [3.848, 8.888, 22.174], [3.999, 0.753, 15.593], [9.807, 2.79, 17.091], [3.852, 6.166, 21.975], [6.832, 6.518, 15.62], [9.39, 9.833, 16.677], [7.343, 8.887, 22.175], [9.093, 10.001, 22.46], [7.346, 6.168, 21.975], [9.094, 0.866, 23.932], [2.13, 5.079, 20.363], [0.383, 6.372, 19.793], [5.596, 10.004, 22.463], [7.353, 3.638, 22.166], [2.098, 3.308, 23.976], [0.48, 1.031, 19.904], [5.501, 10.298, 20.29], [5.492, 3.701, 18.504], [9.006, 5.059, 20.288], [0.349, 6.169, 21.973], [5.601, 4.754, 22.451], [5.597, 0.87, 23.939], [0.345, 7.411, 23.563], [8.946, 10.329, 20.344], [3.847, 7.412, 23.563], [3.678, 10.435, 18.199], [9.093, 8.556, 23.987], [5.786, 5.03, 20.087], [9.046, 3.784, 18.642], [7.294, 7.913, 18.377], [7.372, 6.488, 19.814], [0.347, 2.165, 23.557], [2.096, 6.112, 23.929], [3.851, 3.636, 22.165], [2.097, 0.866, 23.93], [0.345, 0.918, 21.974], [1.155, 9.758, 13.512], [7.317, 1.27, 19.89], [7.343, 7.412, 23.564], [9.411, 6.553, 16.444], [2.189, 3.739, 18.802], [2.096, 10.0, 22.458], [5.571, 9.038, 18.597], [3.834, 6.496, 19.822], [0.425, 4.762, 18.483], [7.294, 2.772, 18.434], [9.308, 2.267, 19.906], [0.317, 9.888, 18.799], [3.854, 0.918, 21.976], [2.096, 8.555, 23.986], [3.819, 1.132, 19.885], [1.328, 1.867, 18.116], [7.344, 0.918, 21.976], [0.349, 3.638, 22.163], [5.594, 8.559, 23.992], [2.1, 4.752, 22.451], [9.097, 6.114, 23.931], [5.599, 3.312, 23.978], [3.782, 5.011, 18.42], [4.141, 6.299, 15.504], [2.519, 1.374, 16.632], [3.7, 0.115, 13.389], [0.049, 7.334, 16.435], [4.515, 4.385, 13.396], [9.258, 7.555, 19.812], [3.81, 2.458, 18.165], [3.863, 10.232, 14.682], [7.672, 5.297, 17.91], [0.71, 7.5, 17.641], [8.401, 4.337, 15.472], [3.821, 8.905, 14.962], [10.428, 10.279, 15.236], [0.439, 7.965, 15.274], [2.79, 3.407, 16.003], [1.667, 10.09, 16.53], [5.419, 7.839, 15.23], [9.782, 2.958, 15.291], [8.789, 6.789, 13.24], [2.163, 2.398, 20.322], [4.181, 4.46, 15.285], [6.185, 8.546, 13.638], [2.259, 1.04, 11.65], [5.854, 8.963, 16.556], [10.313, 7.949, 13.235]]}, "structure_after_r2SCAN": {"cell_angstrom": [10.5, 10.5, 29.0], "elements": "O O Si O O O O O O Si Si O Si Si Si O O O Si O O O Si O O O Si Si O O Si O O O Si O Si O O Si O O O O O Si O Si O Si Si O O Si Si Si O O O O O Si O O O O Si Si O O O O Hf O O Hf Hf O O Hf O O O Hf O O O O O O O O O Hf O O O Hf Hf O O Hf O Hf O O Hf O Hf O Hf O O O Hf O Hf Hf O O O O O Hf Hf O Hf Hf Hf Hf O O O O O O Hf O O O O Hf O O O O Ta O B O O O B O O O O Ta O O O Ta Ta O O Ta O O O Ta", "tags": "01111011100000101111101111100001011011100010001001100011011011101101010121122121111122211211222211222111122221212111122222112112111111221122222211111111111111111111111111", "positions_angstrom": [[4.499, 5.243, 7.833], [1.86, 2.701, 9.647], [5.573, 4.354, 12.018], [4.09, 8.022, 18.163], [2.684, 8.828, 11.666], [5.368, 9.921, 7.662], [7.022, 4.867, 12.572], [9.331, 0.188, 9.942], [9.673, 4.608, 12.148], [0.792, 3.009, 8.483], [7.914, 2.068, 6.209], [8.447, 5.785, 8.342], [2.76, 0.124, 5.468], [0.438, 2.083, 5.698], [7.797, 6.858, 9.33], [2.792, 8.955, 5.055], [9.32, 1.405, 14.588], [8.569, 8.28, 9.179], [8.178, 5.829, 16.21], [8.109, 6.301, 10.79], [10.265, 8.551, 11.318], [0.823, 3.657, 5.314], [3.788, 8.465, 10.545], [5.992, 1.058, 9.666], [7.794, 9.083, 11.475], [7.942, 2.162, 10.986], [1.537, 2.398, 11.22], [3.788, 9.513, 7.856], [1.086, 4.467, 7.764], [6.609, 2.054, 5.204], [2.963, 7.455, 5.886], [3.698, 6.99, 9.87], [4.731, 3.863, 5.578], [5.529, 2.792, 11.666], [4.865, 5.998, 9.296], [4.02, 1.155, 5.05], [0.685, 4.805, 12.783], [0.615, 4.224, 14.297], [5.253, 8.643, 11.188], [8.201, 5.135, 6.885], [9.337, 1.757, 5.456], [6.716, 5.608, 6.316], [10.506, 1.94, 11.51], [8.079, 3.522, 6.913], [2.84, 0.066, 7.088], [6.01, 0.874, 8.078], [6.202, 6.901, 9.036], [5.057, 2.26, 5.736], [9.622, 5.495, 6.115], [9.372, 1.762, 10.374], [6.434, 1.594, 11.13], [3.342, 8.028, 7.363], [1.396, 0.926, 5.008], [5.08, 5.308, 6.303], [2.492, 10.225, 12.482], [8.405, 5.625, 12.2], [7.493, 1.018, 7.399], [9.369, 9.388, 13.928], [1.735, 3.823, 11.993], [1.676, 6.366, 5.903], [5.156, 5.051, 10.603], [6.366, 9.316, 12.141], [9.819, 2.799, 9.198], [4.261, 6.503, 5.505], [3.501, 9.588, 9.425], [1.034, 6.381, 12.836], [0.707, 5.04, 6.252], [9.031, 9.182, 10.459], [0.707, 1.94, 7.28], [1.147, 1.705, 15.256], [5.08, 1.998, 7.349], [6.256, 0.422, 12.212], [9.311, 4.952, 22.34], [2.206, 7.724, 19.792], [5.673, 4.024, 16.274], [4.06, 2.365, 23.446], [7.56, 2.366, 23.448], [5.696, 2.503, 19.96], [5.809, 6.314, 23.821], [2.316, 9.174, 18.267], [2.424, 10.433, 20.204], [5.788, 7.731, 20.016], [7.446, 10.616, 18.316], [9.086, 9.38, 18.482], [0.556, 9.089, 22.064], [9.312, 3.51, 23.87], [4.059, 9.088, 22.061], [4.117, 0.901, 15.452], [10.001, 2.922, 16.99], [4.064, 6.366, 21.862], [6.96, 6.626, 15.557], [9.566, 9.916, 16.587], [7.554, 9.087, 22.063], [9.304, 10.201, 22.347], [7.558, 6.368, 21.862], [9.305, 1.066, 23.82], [2.34, 5.251, 20.237], [0.589, 6.53, 19.676], [5.807, 10.204, 22.35], [7.564, 3.838, 22.054], [2.309, 3.508, 23.864], [0.679, 1.195, 19.796], [5.7, 10.474, 20.171], [5.7, 3.853, 18.405], [9.208, 5.225, 20.173], [0.56, 6.369, 21.861], [5.812, 4.954, 22.339], [5.808, 1.069, 23.827], [0.556, 7.611, 23.45], [9.161, 10.513, 20.236], [4.058, 7.612, 23.45], [3.839, 10.601, 18.07], [9.304, 8.756, 23.875], [5.978, 5.203, 19.99], [9.243, 3.944, 18.53], [7.498, 8.065, 18.284], [7.568, 6.648, 19.715], [0.558, 2.365, 23.444], [2.308, 6.312, 23.817], [4.062, 3.836, 22.052], [2.308, 1.066, 23.817], [0.556, 1.117, 21.861], [1.242, 9.858, 13.446], [7.524, 1.437, 19.774], [7.554, 7.612, 23.451], [9.555, 6.667, 16.372], [2.394, 3.903, 18.67], [2.308, 10.2, 22.345], [5.787, 9.196, 18.496], [4.039, 6.658, 19.707], [0.623, 4.907, 18.375], [7.498, 2.919, 18.326], [9.52, 2.444, 19.79], [0.524, 10.037, 18.711], [4.066, 1.117, 21.863], [2.308, 8.755, 23.873], [4.016, 1.303, 19.769], [1.514, 2.007, 18.022], [7.555, 1.118, 21.864], [0.56, 3.838, 22.05], [5.805, 8.759, 23.879], [2.312, 4.952, 22.339], [9.308, 6.314, 23.819], [5.81, 3.512, 23.865], [3.994, 5.171, 18.305], [4.266, 6.404, 15.473], [2.66, 1.505, 16.528], [3.825, 0.088, 13.304], [0.195, 7.446, 16.345], [4.606, 4.497, 13.345], [9.461, 7.714, 19.724], [4.015, 2.609, 18.07], [3.984, 10.309, 14.626], [7.813, 5.431, 17.823], [0.863, 7.637, 17.547], [8.542, 4.451, 15.398], [3.931, 9.009, 15.01], [10.558, 10.39, 15.127], [0.584, 8.045, 15.173], [2.886, 3.562, 15.997], [1.811, 10.222, 16.423], [5.54, 7.947, 15.209], [9.913, 3.056, 15.194], [8.89, 6.829, 13.199], [2.364, 2.574, 20.205], [4.296, 4.574, 15.238], [6.253, 8.579, 13.577], [2.371, 1.083, 11.604], [6.066, 9.122, 16.461], [10.398, 8.006, 13.165]]}, "run_times": ["melt and quench of 2 cells with the learned potential PET-MAD, 64 runs (170 atoms): 2,229 to 7,857 s each on 4 vCPUs (AMD EPYC, Intel Xeon).", "r²SCAN relaxation, 128 runs (170 atoms): 117 to 1,176 s each on 16 vCPUs (AMD EPYC, Intel Xeon).", "HSE06 single point, 4 runs (170 atoms): 427 to 1,407 s each on 16 vCPUs (AMD EPYC, Intel Xeon)."]}